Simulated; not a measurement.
{"formula": "CaCu2SiSe4", "space_group": "I-42m", "property": "large polarons", "method": {"name": "r²SCAN, by Fröhlich's model and Feynman's solution of it, from the band masses, the Born charges and the vibrations at Γ", "program": "dft", "known_error": "In our tests on six simple semiconductors and halides, the electrons' coupling lay within 20% of the value that follows from measurements in five (listed by Devreese, arXiv:cond-mat/0004497) and was half of it in CuCl (whose measured phonon we took from memory), and holes, edges of d or f bands and compounds of Pb, Bi or Po weren't tested."}, "notes": ["Spin–orbit coupling is left out. Where an edge is made of the levels of Se, other than s levels, it can change that carrier's mass severalfold, and the other values change with the mass.", "Masses are in electron masses, at the polar phonons' energy from each band edge, and α is the Fröhlich coupling. The model leaves out short-range forces, which can trap a carrier whatever its α.", "Here k is in the reciprocal vectors of the cell that is given.", "The remaining notes are on the crystal's structure and ground state.", "r²SCAN puts Cu's and Ag's filled d levels too high, so such a compound's gap is typically 0.6 to 1.1 eV too narrow, and can close."], "structure": {"cell": {"a": 6.155, "c": 9.747}, "sites": [["Ca", "2a", 0, 0, 0], ["Cu", "4d", 0, 0.5, 0.25], ["Si", "2b", 0, 0, 0.5], ["Se", "8i", 0.2103, 0.2103, 0.3605]], "relaxed_in": "r²SCAN", "starting_structure": "a calculated one from the Alexandria database"}, "values": {"electron_frohlich_coupling": 0.461, "electron_polaron_binding_meV": 12, "electron_polaron_mass_m_e": 0.2, "hole_frohlich_coupling": 0.929, "hole_polaron_binding_meV": 25, "hole_polaron_mass_m_e": 0.89, "mean_longitudinal_polar_phonon_meV": 27}, "ground_state": {"method": "r²SCAN", "program": "dft", "energy_above_hull_meV_per_atom": 64, "magnetic_order": "none"}, "notes_on_the_results": {"notes": ["ε∞ is 6.99 and ε₀ is 10.3, and 1/ε∞ − 1/ε₀, as a mean over directions, is 0.0459. The longitudinal polar modes that screen most lie between 10 and 53 meV. One mean stands for them only roughly.", "Electrons, at Γ: the conductivity mass is 0.18, and α uses ⟨√m⟩² = 0.18. Summed over the polar modes, α is 0.46, and with a mean phonon of 27 meV the length √(ħ/2mω) is 27.9 Å. The polaron is bound by 12.3 meV, and its mass is 0.20.", "Holes, at the zone-boundary point k = (0.5, 0.5, 0): the conductivity mass is 0.75, and α uses ⟨√m⟩² = 0.77. Summed over the polar modes, α is 0.93, and with a mean phonon of 27 meV the length √(ħ/2mω) is 13.6 Å. The polaron is bound by 25.1 meV, and its mass is 0.89. Another valley at Γ, 0.14 eV further from the gap, is left out."]}, "run_times": {"this_property": ["r²SCAN DFPT Γ-point phonons, permittivity and Born charges with their ground state (8 atoms, 75 k-points, further k-points of its own for the field's response): 53 s on 16 vCPUs (Intel Xeon).", "r²SCAN single point with band energies, 5 runs (8 atoms, 75 k-points): from 8 s (bands at 3 k-points) to 24 s (bands at 49 k-points) on 4 vCPUs (Intel Xeon), summing to 79 s.", "Together these used 19 vCPU-minutes."]}}